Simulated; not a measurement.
{"formula": "Na3Cd2RuO6", "space_group": "C2/m", "property": "magnetocrystalline anisotropy and orbital moments", "method": {"name": "r²SCAN with spin–orbit coupling, in the projected form, by second variation", "program": "dft", "known_error": "On insulators with first-row d³ or high-spin d⁵ ions in our tests, it missed the measured anisotropy by up to 0.35 meV per magnetic atom. On eight of those in the DFT code, second variation missed by up to 0.13 meV, which was half of that crystal's measured value, and gave the wrong sign for one with a tiny anisotropy. r²SCAN has no unique form for spins that can tilt. On 60 random magnets with small cells, in the DFT code but with older PAW data and coarser k-meshes, the spin–orbit part in its multicollinear form, which we trust less, differed from the projected form's by a median of 21%, and had the other sign for 6. In the projected form, second variation came within 10% of self-consistent runs for 56 of the 58 of those that had both."}, "notes": ["These values belong to the calculated collinear order, which may well not be the real one, and another order would have others.", "In the calculated order, spins are opposed in half of the Ru–Ru pairs at 5.64 Å and in all at 5.66 Å. The real crystal's pattern can be another.", "With 4d and 5d ions we have set three insulators against measurements, whose sizes are uncertain by a factor of two or three. For SrRu₂O₆ and NaOsO₃ r²SCAN gave the measured easy axis, but a smaller size, by up to about five times, or fifteen with canting left out. For (NH₄)₂ReF₆, with rubidium standing in for its ammonium, it gave about twice the size that a powder's susceptibility suggests, and the other sign.", "The anisotropy is for 0 K, and includes the dipolar energy. We haven't tested the orbital moments against measurements.", "An element's sites are numbered as they come in the structure.", "The remaining notes are on the crystal's structure and ground state.", "r²SCAN can choose the wrong magnetic order, or give one to a crystal that really has none."], "caution": "Some of these results are doubtful; see the notes after them.", "structure": {"cell": {"a": 5.658, "b": 9.763, "c": 5.675, "beta": 109.98}, "sites": [["Na", "2a", 0, 0, 0], ["Na", "4g", 0, 0.3337, 0], ["Cd", "4h", 0, 0.1671, 0.5], ["Ru", "2d", 0, 0.5, 0.5], ["O", "4i", 0.2821, 0, 0.707], ["O", "8j", 0.2162, 0.3552, 0.7158]], "relaxed_in": "r²SCAN", "starting_structure": "a calculated one, made by putting other elements into a structure from the Materials Project or the Crystallography Open Database and relaxing it with the learned potential PET-OMat"}, "values": {"anisotropy_constant_MJ_per_m3": 0.28, "anisotropy_energy_meV_per_magnetic_atom": 0.26, "easy_axis": "[0.19 −0.04 1]", "hard_axis": "[1 0.06 0.17]", "direction_is_clear_of_the_known_error": false, "orbital_moments_μB": {"spins along [0.19 −0.04 1]": {"Ru": -0.012, "O1": 0.002, "O2": 0.004}, "spins along [−0.17 1 0.09]": {"Ru": -0.008, "O1": 0.007, "O2": 0.002}}}, "ground_state": {"method": "r²SCAN", "program": "dft", "energy_above_hull_meV_per_atom": 12, "magnetic_order": "antiferromagnetic"}, "notes_on_the_results": {"notes": ["Spin–orbit coupling is added to the collinear state by second variation. In r²SCAN the spin moments within atomic spheres are Ru ±1.64, O1 ±0.09, O2 ±0.08 μB. Without spin–orbit coupling, and on a rough k-mesh, the gap is about 1.4 eV.", "The easiest direction comes out as [0.19 −0.04 1]. Spins along [−0.17 1 0.09] cost 0.260 meV per magnetic atom more, and along [1 0.06 0.17], the hardest, 0.293. The barrier between the first two is K = 0.282 MJ/m³. In our tests on insulators semilocal functionals have missed by as much as this K, so which direction is easiest is in some doubt. The order has less symmetry than the crystal, and this is for the domain whose spins are reversed by the shortest step along [1 −1 0] and kept by that along [110].", "In meV per magnetic atom, the energy along [−0.17 1 0.09] less that along [0.19 −0.04 1] is made of +0.255 from spin–orbit coupling in second variation and +0.005 from the dipolar fields between the atoms (without a sample's shape). Half the change in each element's spin–orbit energy is Na −0.002, Cd +0.042, Ru +0.209, O +0.007. That splits what two elements cause together equally between them, and would add up to the first part if second order were exact.", "Orbital moments are means over a site's atoms, projected on orthogonalised (Löwdin) atomic orbitals, in second variation, and positive where parallel to the atom's spin.", "The dipolar part is summed over the spin density of the run without spin–orbit coupling. It leaves out each atom's field on itself, taking an atom to be all the points that lie nearest to it.", "In its projected form, r²SCAN sees the spin density only along the direction that is being tested, so a tilt of the spins away from that direction has no exchange field.", "The finest k-mesh has 256 points, with a smearing of 0.05 eV. The directions are compared by their free energies at that smearing. The PAW data and the cutoff, of 594 eV, are the defaults of the DFT code.", "The remaining notes are on the crystal's structure and ground state.", "A non-collinear magnetic order, of which none was calculated, is likely to be lower.", "Without a U, the gap in r²SCAN of a compound with moments on an open d shell can be several times too narrow.", "The ground state leaves out spin–orbit coupling, which is strong on Ru, and can change or remove the moments, and with them the order and any gap."]}, "run_times": {"this_property": ["r²SCAN single point (24 atoms, 32 k-points, spin-polarised): 32 s on 4 vCPUs (Intel Xeon).", "NumPy and SciPy, dipolar sum over the spin density: 13 s on 4 vCPUs (Intel Xeon).", "r²SCAN single point with force-theorem magnetic anisotropy, continued from the converged state, 2 runs (24 atoms, 32 k-points, spin-polarised): 1.8 min and 7.5 min (256-point k-mesh for the non-self-consistent bands) on 4 vCPUs (Intel Xeon).", "Together these used 40 vCPU-minutes."]}}